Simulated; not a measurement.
{"formula": "BaScGe", "space_group": "P4/nmm", "property": "orbital make-up of the electronic states", "method": {"name": "r²SCAN+rVV10, with Löwdin's projections of the states", "program": "our DFT code", "known_error": "In our tests on 61 crystals, our DFT code and VASP agreed within 0.05 eV on a centre and 1 point on a share nine times in ten, but another choice of orbitals often changes a share by 10 to 60% of itself, and typically moves a centre by 0.1 eV, or by 0.3 for an early metal's d and 0.7 for a metal's p."}, "notes": ["Our DFT code projects the states on free atoms' orbitals, made orthogonal by Löwdin's method, and our own script averages over energy, so counts and shares are approximate.", "A shell's centre is the mean energy of the middle 80% of its filled states, over all its element's atoms, and its marks are the means around their 10% and 90% points. Its count includes its share of the bonds, so a formally empty shell has one too.", "Energies are from the Fermi level, and states are counted down to −17 eV. A shell may have gaps between its marks, so its centre is a mean and needn't be a level. Weight in a distant band can pull a mark far out, and the centre too.", "Densities of states are of both spins, and are converged to about 5%, except beside narrow peaks and in dips. Those at the Fermi level are averaged over about 0.1 eV, so beside a steep edge they take in its tail.", "The rest of the states lies in shells that aren't named, such as most elements' outer s, or in no orbital, as between the atoms. Most metals' empty p shells aren't projected on, so their neighbours' counts and shares take in part of that weight.", "The empty d shell of Ba is projected on for the shares, and not for the counts.", "The d shells of Ba and Sc are wide enough to take in part of the neighbours' states, so their weight in the filled states and at the Fermi level can be too high.", "These states are calculated without spin–orbit coupling, which would split Ba 5p.", "The remaining notes are on the crystal's structure and ground state.", "r²SCAN+rVV10 can give a metal moments that are too large, or that the real one lacks, and can choose the wrong order."], "caution": "The crystal's structure or ground state is in some doubt; see the notes after the results.", "values": {"filled_shells": {"Ba 5p": {"electrons_per_atom": 6.0, "centre_eV": -14.4, "lower_mark_eV": -14.7, "upper_mark_eV": -14.1}, "Sc 3d": {"electrons_per_atom": 1.8, "centre_eV": -1.76, "lower_mark_eV": -5.5, "upper_mark_eV": -0.3}, "Ge 4s": {"electrons_per_atom": 1.5, "centre_eV": -8.42, "lower_mark_eV": -8.8, "upper_mark_eV": -7.7}, "Ge 4p": {"electrons_per_atom": 3.9, "centre_eV": -2.17, "lower_mark_eV": -3.3, "upper_mark_eV": -1.5}}, "states_at_the_fermi_level_per_eV_per_atom": 0.4, "mean_states_per_eV_per_atom_in_ranges_from_the_fermi_level": {"−1.5 to 0 eV": 0.28, "−0.3 to 0 eV": 0.42, "0 to 0.3 eV": 0.65, "0 to 1.5 eV": 1.22}, "shares_at_the_fermi_level_percent": {"Sc 3d": 43, "Ba 5d": 42, "Ge 4p": 5, "the rest": 10}, "states_at_the_fermi_level_per_eV_per_atom_of_its_element": {"Ba 5d": 0.5, "Sc 3d": 0.52, "Ge 4s": 0.005, "Ge 4p": 0.055}}, "structure": {"origin_choice": 2, "cell": {"a": 4.812, "c": 7.569}, "sites": [["Ba", "2c", 0.25, 0.25, 0.3589], ["Sc", "2a", 0.75, 0.25, 0], ["Ge", "2c", 0.25, 0.25, 0.8145]], "relaxed_in": "r²SCAN+rVV10", "starting_structure": "a calculated one from the Alexandria database"}, "ground_state": {"method": "r²SCAN+rVV10", "program": "our DFT code", "energy_above_hull_meV_per_atom": 42, "magnetic_order": "ferromagnetic"}, "notes_on_the_results": {"notes": ["Within 1.5 eV of the Fermi level the density of states, per eV and atom and averaged over about 0.1 eV, is highest (1.68) at +0.90 eV. Within 1.5 eV of the Fermi level it is lowest (0.011) at −1.15 eV.", "The remaining notes are on the crystal's structure and ground state.", "The crystal's relaxation moved far from the starting structure.", "The crystal's strongest bonds, judged by their lengths, formed layers before its relaxation, and now form a three-dimensional network."]}, "run_times": {"this_property": ["Our DFT code, r²SCAN+rVV10 single point with density of states, 2 runs (24 atoms, 192 k-points, 588-point k-mesh for the density of states, spin-polarised): 7.0 to 7.9 min each on 16 vCPUs (Intel Xeon).", "Of these, the runs added for the analysis of the shells (methods run: r²SCAN+rVV10) used 1.9 vCPU-hours.", "Of these, the runs added for the analysis of the Fermi level (methods run: r²SCAN+rVV10) used 2.1 vCPU-hours.", "A calculation may also rest on runs that weren't added for it."]}}